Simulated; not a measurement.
{"formula": "TlNiAu2O6", "space_group": "C2/c", "property": "band gap", "method": {"name": "HSE06, without phonons or spin–orbit coupling, but for the values that name the coupling", "program": "dft", "known_error": "In our tests on 44 magnetic insulators of 3d metals, HSE06 missed the measured gap, mostly an edge of absorption, by 0.7 eV on average, and was usually too wide."}, "notes": ["The least direct gap is taken within one spin.", "HSE06's band edges were sought on its k-mesh, at points where the ground state's bands lie at or near their edges, and where its own levels pointed to a narrower gap. So a place that symmetry doesn't fix is usually taken from those bands, and is only rough.", "HSE06 can hold up moments and open a false gap in a compound that is really a metal, as many with one d electron or a mixed valence are.", "That is with the moments along c, and is only an estimate, since a magnet's band edges may be other states in the two methods.", "Coordinates of k are in the reciprocal axes of the conventional cell.", "The remaining notes are on the crystal's structure and ground state.", "r²SCAN+U can choose the wrong magnetic order, or give one to a crystal that really has none."], "values": {"band_gap_eV": 1.6, "gap_type": "indirect", "valence_top_at": "near k = (0.09, 0, 0.39)", "conduction_bottom_at": "zone-boundary point k = (0.5, 0.5, −0.5)", "least_direct_gap_eV": 1.86, "least_direct_gap_at": "near k = (0.34, 0.18, −0.42)", "band_gap_with_spin_orbit_eV": 1.56, "sizes_of_the_largest_moments_within_atomic_spheres_μB": {"Ni": 1.01}}, "structure": {"cell": {"a": 11.969, "b": 7.056, "c": 6.048, "beta": 104.98}, "sites": [["Tl", "4e", 0, 0.1352, 0.25], ["Ni", "4e", 0, 0.6074, 0.25], ["Au", "8f", 0.2493, 0.1411, 0.7615], ["O", "8f", 0.0798, 0.1892, 0.6536], ["O", "8f", 0.0826, 0.4133, 0.1282], ["O", "8f", 0.1933, 0.1116, 0.3121]], "relaxed_in": "r²SCAN+U (U = 2.4 eV on Ni)", "starting_structure": "a calculated one from the Alexandria database"}, "ground_state": {"method": "r²SCAN+U", "program": "dft", "energy_above_hull_meV_per_atom": 61, "band_gap_eV": 0.38, "band_gap_with_spin_orbit_eV": 0.35, "magnetic_order": "ferromagnetic"}, "notes_on_the_results": {"notes": ["Both edges belong to the majority spin.", "The gap with spin–orbit coupling is HSE06's, less the 0.04 eV that the coupling takes from the gap in r²SCAN+U on this structure.", "The coupling changes the ground state's gap by at most a third, and on average narrows its direct gaps by under a third of the least one, so the bands are taken not to be inverted by it."]}, "run_times": {"this_property": ["HSE06 single point with band energies (20 atoms, 36 k-points, bands at 8 k-points, spin-polarised): 41 s on 16 vCPUs (AMD EPYC)."]}}